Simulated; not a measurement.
{"material": "Sr(111) on Ta₃N₅(110) (pseudobrookite structure)", "family": "metal films on ceramics with which they would react", "design": {"metal": "Sr(111)", "substrate": "Ta3N5(110)"}, "interface": "Sr(111) on Ta₃N₅(110) (pseudobrookite structure)", "metal_structure": "fcc", "model": "A clean film on a clean face, at 0 K. It is strained to a common cell with at least six of its atoms to a layer, and never to a smaller one or a multiple of that, even where the two lattices match, so it usually meets the face at many different sites. The work of adhesion is the work to part them, or twice the metal's surface energy if that is less. The contact angle follows from it by the Young–Dupré equation.", "method": "r²SCAN+rVV10 with PAW at 450 eV, in the DFT code. The learned potential PET-MAD searched for the face's reconstruction and the film's placing, and DFT relaxed the lowest that it found, with the ceramic's lower half held and the film's outer layers rigid. There is no dipole correction. Each material's crystal and surface energy, and an insulator's band edges, were calculated once beforehand, and aren't among this design's timed runs.", "check_against_measurements": {"summary": "This method failed its check. On 45 pairs that would react, changes in the work of adhesion were 1.3 J/m² from those of liquid drops, mostly read at second hand, where 0.45 was allowed and predicting none gives 0.94. Under half of the large changes had the right sign. The drops' works were divided by 0.78, for temperature. A real drop lies on the products of its reaction, while this film lies on the unreacted crystal. The angle was not scored, and the height and any barrier are unchecked.", "properties": {}}, "warnings": ["A barrier below about 1 eV may be no barrier at all, since r²SCAN's Fermi level stops near its own conduction edge, which lies up to 0.8 eV below HSE06's."], "work_of_adhesion_J_per_m2": 0.86, "work_to_part_J_per_m2": 1.61, "work_to_part_before_sides_relax_J_per_m2": 2.25, "work_to_part_by_PET_MAD_J_per_m2": 1.26, "given_back_as_sides_relax_J_per_m2": {"film": 0.22, "ceramic": 0.43}, "contact_angle_degrees": 0, "metal_surface_energy_J_per_m2": 0.43, "ceramic_surface_energy_mean_of_both_faces_J_per_m2": 1.48, "first_layer_above_highest_ceramic_atom_angstrom": 1.68, "first_layer_to_nearest_ceramic_atom": {"Sr–N": {"least_angstrom": 2.46, "mean_angstrom": 2.54, "film_atoms": 7, "film_atoms_near_the_least": 7, "near_means_within_angstrom": 0.35}, "Sr–Ta": {"least_angstrom": 3.25, "mean_angstrom": 3.33, "film_atoms": 7, "film_atoms_near_the_least": 7, "near_means_within_angstrom": 0.35}}, "in_the_top_angstrom_of_a_cell_of_the_bare_face": "5 N and 3 Ta", "area_angstrom2": 112.4, "film_principal_strains": [0.0449, -0.0352], "angle_as_laid_between_film_shortest_in_plane_bond_and_face_shortest_repeat_degrees": 20.6, "k_mesh": [3, 3, 1], "electron_barrier_with_HSE06_edges_eV": 0.17, "ceramic_HSE06_gap_on_its_mesh_eV": 2.29, "barrier_range_over_the_middle_atoms_eV": 0.26, "barrier_definition": "The bulk's HSE06 conduction edge, lined up on the electrostatic potential at the slab's middle atoms, less the slab's r²SCAN+rVV10 Fermi level. The range is the span of those atoms' line-ups. That span is between single sites of a thin, relaxed slab, and isn't the mean's error. In 173 test designs the innermost atoms alone moved the mean by at most about 0.25 eV.", "bulk_HSE06_and_r2SCAN_edges_seconds_on_16_CPUs": 50, "crystals": ["Ta₃N₅ is indexed in Cmcm, with a = 3.869 Å, b = 10.242 Å, c = 10.269 Å, as DFT relaxed it. It started from the Crystallography Open Database's entry 1005006, which PET-MAD relaxed first."], "structure_relaxed_by_PET_MAD": {"cell_angstrom": [[0.0, -10.948, 0.0], [10.269, -5.474, 0.0], [0.0, 0.0, 33.053]], "elements": ["N", "N", "N", "N", "N", "N", "Ta", "Ta", "Ta", "Ta", "Ta", "Ta", "N", "N", "N", "N", "N", "N", "N", "N", "Ta", "Ta", "Ta", "Ta", "Ta", "Ta", "N", "N", "N", "N", "N", "N", "N", "N", "N", "N", "N", "N", "Ta", "Ta", "Ta", "Ta", "Ta", "Ta", "N", "N", "N", "N", "N", "N", "N", "N", "Ta", "Ta", "Ta", "Ta", "Ta", "Ta", "N", "N", "N", "N", "N", "N", "N", "N", "N", "N", "N", "N", "Ta", "Ta", "Ta", "Ta", "Ta", "Ta", "N", "N", "N", "N", "N", "N", "N", "N", "Ta", "Ta", "Ta", "Ta", "Ta", "Ta", "N", "N", "N", "N", "N", "N", "Sr", "Sr", "Sr", "Sr", "Sr", "Sr", "Sr", "Sr", "Sr", "Sr", "Sr", "Sr", "Sr", "Sr", "Sr", "Sr", "Sr", "Sr", "Sr", "Sr", "Sr", "Sr", "Sr", "Sr", "Sr", "Sr", "Sr", "Sr"], "positions_angstrom": [[9.493, -10.912, 5.5], [9.493, -5.438, 5.5], [5.909, -10.912, 5.501], [5.909, -5.437, 5.501], [2.567, -6.123, 5.829], [2.567, -11.597, 5.829], [7.702, -6.27, 6.057], [7.702, -11.744, 6.057], [4.515, -6.806, 6.212], [4.515, -12.28, 6.212], [0.618, -6.806, 6.213], [0.618, -1.332, 6.213], [9.014, -7.831, 6.431], [9.014, -13.305, 6.431], [6.388, -7.834, 6.414], [6.388, -13.308, 6.414], [1.207, -8.743, 6.679], [1.207, -3.269, 6.679], [3.927, -8.741, 6.684], [3.927, -3.267, 6.684], [5.742, -9.497, 7.017], [5.742, -4.023, 7.017], [9.66, -9.499, 7.02], [9.66, -14.973, 7.02], [2.567, -10.09, 7.236], [2.567, -4.616, 7.236], [7.701, -10.597, 7.558], [7.701, -5.123, 7.558], [0.718, -5.792, 7.774], [0.718, -11.266, 7.774], [4.414, -5.794, 7.775], [4.414, -11.268, 7.775], [9.506, -9.363, 9.109], [9.506, -14.838, 9.109], [5.898, -9.363, 9.109], [5.898, -3.889, 9.109], [2.567, -10.056, 9.326], [2.567, -4.581, 9.326], [7.701, -10.419, 9.588], [7.701, -4.945, 9.588], [4.518, -5.569, 9.769], [4.518, -11.044, 9.769], [0.617, -5.569, 9.769], [0.617, -11.044, 9.769], [9.046, -6.397, 10.082], [9.046, -11.871, 10.082], [6.357, -6.397, 10.082], [6.357, -11.871, 10.082], [1.217, -7.307, 10.406], [1.224, -1.837, 10.385], [3.914, -7.312, 10.395], [3.915, -12.792, 10.385], [5.751, -8.143, 10.659], [5.751, -13.613, 10.629], [9.649, -8.142, 10.634], [9.648, -13.614, 10.665], [2.571, -8.768, 10.869], [2.562, -3.292, 10.839], [7.712, -9.11, 11.178], [7.706, -14.586, 11.189], [0.759, -9.791, 11.423], [0.759, -4.335, 11.419], [4.359, -9.795, 11.418], [4.37, -4.343, 11.42], [9.534, -7.844, 12.694], [9.523, -13.298, 12.79], [5.904, -7.844, 12.753], [5.863, -13.332, 12.7], [2.565, -8.517, 12.977], [2.57, -3.076, 12.928], [7.7, -8.925, 13.217], [7.727, -14.384, 13.225], [4.534, -9.553, 13.46], [4.558, -4.085, 13.415], [0.607, -9.472, 13.423], [0.622, -4.099, 13.424], [9.066, -10.239, 14.065], [9.066, -4.797, 13.973], [6.364, -10.381, 13.712], [6.391, -4.822, 13.959], [1.233, -5.739, 14.215], [1.271, -11.177, 14.165], [3.945, -5.691, 14.341], [3.896, -11.177, 14.316], [5.777, -6.734, 14.304], [5.75, -12.242, 14.218], [9.717, -6.731, 14.194], [9.639, -12.185, 14.384], [2.595, -7.27, 14.447], [2.563, -1.855, 14.372], [7.784, -7.402, 14.788], [7.616, -12.895, 14.799], [0.86, -8.206, 15.167], [0.806, -2.69, 15.036], [4.354, -8.232, 15.066], [4.318, -2.713, 15.029], [7.906, -15.952, 16.38], [7.054, -12.293, 17.313], [5.227, -19.2, 17.374], [3.735, -15.382, 16.735], [12.566, -15.648, 16.288], [11.003, -23.647, 17.548], [9.242, -20.019, 16.541], [7.57, -18.399, 20.55], [6.062, -14.573, 20.541], [4.536, -10.65, 20.56], [3.16, -17.613, 20.69], [11.912, -19.172, 20.275], [10.377, -15.317, 20.485], [8.952, -22.248, 20.726], [6.915, -20.992, 24.051], [5.448, -17.082, 24.051], [3.98, -13.172, 24.051], [2.514, -9.261, 24.051], [11.316, -21.774, 24.051], [9.849, -17.864, 24.051], [8.382, -13.954, 24.051], [7.893, -16.3, 27.553], [6.426, -12.39, 27.553], [4.959, -19.428, 27.553], [3.492, -15.518, 27.553], [12.294, -17.082, 27.553], [10.827, -24.12, 27.553], [9.36, -20.21, 27.553]]}, "structure_relaxed_by_DFT": {"cell_angstrom": [[0.0, -10.948, 0.0], [10.269, -5.474, 0.0], [0.0, 0.0, 33.053]], "elements": ["N", "N", "N", "N", "N", "N", "Ta", "Ta", "Ta", "Ta", "Ta", "Ta", "N", "N", "N", "N", "N", "N", "N", "N", "Ta", "Ta", "Ta", "Ta", "Ta", "Ta", "N", "N", "N", "N", "N", "N", "N", "N", "N", "N", "N", "N", "Ta", "Ta", "Ta", "Ta", "Ta", "Ta", "N", "N", "N", "N", "N", "N", "N", "N", "Ta", "Ta", "Ta", "Ta", "Ta", "Ta", "N", "N", "N", "N", "N", "N", "N", "N", "N", "N", "N", "N", "Ta", "Ta", "Ta", "Ta", "Ta", "Ta", "N", "N", "N", "N", "N", "N", "N", "N", "Ta", "Ta", "Ta", "Ta", "Ta", "Ta", "N", "N", "N", "N", "N", "N", "Sr", "Sr", "Sr", "Sr", "Sr", "Sr", "Sr", "Sr", "Sr", "Sr", "Sr", "Sr", "Sr", "Sr", "Sr", "Sr", "Sr", "Sr", "Sr", "Sr", "Sr", "Sr", "Sr", "Sr", "Sr", "Sr", "Sr", "Sr"], "positions_angstrom": [[9.493, -10.912, 5.5], [9.493, -5.438, 5.5], [5.909, -10.912, 5.501], [5.909, -5.437, 5.501], [2.567, -6.123, 5.829], [2.567, -11.597, 5.829], [7.702, -6.27, 6.057], [7.702, -11.744, 6.057], [4.515, -6.806, 6.212], [4.515, -12.28, 6.212], [0.618, -6.806, 6.213], [0.618, -1.332, 6.213], [9.014, -7.831, 6.431], [9.014, -13.305, 6.431], [6.388, -7.834, 6.414], [6.388, -13.308, 6.414], [1.207, -8.743, 6.679], [1.207, -3.269, 6.679], [3.927, -8.741, 6.684], [3.927, -3.267, 6.684], [5.742, -9.497, 7.017], [5.742, -4.023, 7.017], [9.66, -9.499, 7.02], [9.66, -14.973, 7.02], [2.567, -10.09, 7.236], [2.567, -4.616, 7.236], [7.701, -10.597, 7.558], [7.701, -5.123, 7.558], [0.718, -5.792, 7.774], [0.718, -11.266, 7.774], [4.414, -5.794, 7.775], [4.414, -11.268, 7.775], [9.506, -9.363, 9.109], [9.506, -14.838, 9.109], [5.898, -9.363, 9.109], [5.898, -3.889, 9.109], [2.567, -10.056, 9.326], [2.567, -4.581, 9.326], [7.701, -10.419, 9.588], [7.701, -4.945, 9.588], [4.518, -5.569, 9.769], [4.518, -11.044, 9.769], [0.617, -5.569, 9.769], [0.617, -11.044, 9.769], [9.046, -6.397, 10.082], [9.046, -11.871, 10.082], [6.357, -6.397, 10.082], [6.357, -11.871, 10.082], [1.221, -7.306, 10.369], [1.21, -1.842, 10.348], [3.918, -7.308, 10.368], [3.922, -12.791, 10.349], [5.765, -8.139, 10.698], [5.776, -13.612, 10.676], [9.611, -8.143, 10.686], [9.643, -13.615, 10.714], [2.562, -8.734, 10.886], [2.556, -3.238, 10.819], [7.709, -9.099, 11.143], [7.705, -14.562, 11.134], [0.763, -9.794, 11.397], [0.745, -4.331, 11.38], [4.361, -9.799, 11.391], [4.379, -4.34, 11.387], [9.538, -7.902, 12.729], [9.53, -13.332, 12.778], [5.894, -7.888, 12.742], [5.868, -13.379, 12.722], [2.559, -8.465, 12.914], [2.565, -3.062, 12.84], [7.705, -8.874, 13.285], [7.712, -14.331, 13.238], [4.579, -9.535, 13.422], [4.585, -4.08, 13.386], [0.592, -9.461, 13.434], [0.599, -4.104, 13.394], [9.074, -10.262, 14.109], [9.057, -4.822, 13.952], [6.374, -10.373, 13.811], [6.397, -4.851, 13.927], [1.226, -5.798, 14.088], [1.267, -11.194, 14.147], [3.942, -5.703, 14.311], [3.894, -11.195, 14.239], [5.764, -6.692, 14.31], [5.705, -12.175, 14.265], [9.741, -6.666, 14.236], [9.632, -12.159, 14.405], [2.583, -7.293, 14.44], [2.563, -1.897, 14.314], [7.747, -7.47, 14.806], [7.654, -12.987, 14.803], [0.907, -8.262, 15.141], [0.903, -2.779, 15.009], [4.311, -8.29, 15.045], [4.255, -2.779, 14.984], [7.871, -15.943, 16.306], [7.133, -12.239, 17.205], [5.387, -19.106, 17.263], [3.593, -15.392, 16.673], [12.793, -15.669, 16.234], [10.953, -23.738, 17.49], [9.368, -19.941, 16.566], [7.61, -18.605, 20.582], [6.104, -14.758, 20.4], [4.544, -10.786, 20.42], [3.165, -17.796, 20.564], [11.924, -19.395, 20.318], [10.416, -15.479, 20.404], [8.961, -22.406, 20.678], [6.942, -21.073, 23.965], [5.475, -17.163, 23.965], [4.008, -13.253, 23.965], [2.541, -9.343, 23.965], [11.343, -21.855, 23.965], [9.876, -17.945, 23.965], [8.409, -14.035, 23.965], [7.92, -16.381, 27.467], [6.453, -12.471, 27.467], [4.986, -19.509, 27.467], [3.519, -15.599, 27.467], [12.321, -17.163, 27.467], [10.854, -24.201, 27.467], [9.387, -20.291, 27.467]]}, "work_of_adhesion_is_capped": "The calculated work to part is larger than the metal's own work of cohesion, so the work of adhesion is the latter. The work to part is the interface's, and a margin of under about 0.1 J/m² doesn't settle which would break first.", "notes_on_the_results": {"warnings": ["By PET-MAD's energies of known phases, these two would react, by 0.35 eV an atom. This is their contact before any new phase has grown."]}, "run_times": ["search of a film's placings with PET-MAD (124 atoms): 141 s on 16 vCPUs (AMD EPYC).", "r²SCAN+rVV10 relaxation of a slab, 5 runs (28 to 124 atoms): 107 to 1,537 s each on 16 vCPUs (AMD EPYC, Intel Xeon).", "r²SCAN+rVV10 levels of a slab (124 atoms): 126 s on 16 vCPUs (Intel Xeon)."]}